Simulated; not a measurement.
{"material": "amorphous Si₈₈Mg₁₂ oxynitride with 59% N", "nominal_atomic_percent": {"Mg": 4.89, "N": 34.94, "O": 24.28, "Si": 35.89}, "how_its_cells_were_made": "The learned potential PET-MAD-S 1.6 cooled 6 melts of about 102 atoms (starting temperature 3700 to 4100 K) at 81 to 91 K/ps, with its pressure corrected to DFT's, to 45% of their starting temperature, and then to 300 K in a few ps. VASP, in r²SCAN+rVV10 without spin, then relaxed each glass's atoms and volume at 0 K. Springs kept the hot anions from pairing. So fast a quench leaves more disorder than a real glass has, and the composition may really crystallise or unmix.", "cell": "Number 4 of 6. One cell's values scatter about the glass's.", "atoms_in_the_cell": {"Mg": 5, "N": 36, "O": 25, "Si": 37}, "structure": {"method": "A learned potential's quench, last relaxed in r²SCAN+rVV10 by our DFT code.", "cubic_cell_side_angstrom": 10.65, "positions_angstrom": {"Mg": [[9.65, 9.86, 2.2], [0.5, 1.48, 9.38], [7.65, 3.98, 4.54], [5.42, 8.7, 5.1], [1.07, 3.8, 2.04]], "N": [[5.29, 4.63, 7.47], [1.63, 0.36, 7.36], [7.43, 8.31, 4.71], [1.36, 2.01, 0.75], [6.1, 4.78, 10.23], [4.43, 1.6, 7.31], [4.03, 8.45, 0.94], [0.63, 5.42, 6.47], [8.12, 0.1, 9.65], [1.6, 7.15, 4.7], [9.05, 7.99, 8.87], [6.8, 2.5, 8.47], [8.6, 2.48, 3.18], [5.87, 1.59, 2.99], [8.95, 6.78, 6.49], [3.32, 0.4, 2.13], [8.99, 3.79, 6.02], [2.96, 8.98, 8.88], [2.38, 3.17, 6.58], [2.03, 7.02, 10.63], [4.33, 9.33, 6.72], [4.43, 6.98, 9.09], [3.01, 6.37, 2.46], [3.82, 5.1, 4.99], [9.63, 9.6, 6.3], [4.11, 2.81, 0.93], [1.71, 8.79, 2.42], [0.14, 3.02, 8.05], [8.5, 0.21, 4.12], [7.91, 2.64, 0.28], [0.22, 10.09, 9.4], [10.57, 1.56, 5.48], [0.74, 8.15, 7.41], [8.22, 6.3, 0.44], [1.74, 4.25, 3.86], [0.28, 0.74, 2.85]], "O": [[10.56, 5.66, 10.13], [9.38, 8.86, 0.71], [0.26, 6.51, 1.92], [6.58, 5.61, 5.13], [5.38, 0.3, 5.16], [5.21, 7.13, 6.45], [10.0, 8.69, 3.8], [2.59, 2.23, 9.15], [4.42, 8.53, 3.3], [2.03, 5.03, 8.58], [7.95, 0.34, 1.67], [6.85, 6.7, 8.56], [8.92, 5.71, 4.35], [5.79, 6.5, 1.87], [1.38, 9.86, 4.96], [9.79, 4.3, 1.56], [8.43, 4.79, 8.97], [3.68, 2.31, 4.41], [5.76, 0.72, 0.48], [6.62, 0.03, 7.38], [2.93, 6.88, 6.98], [2.04, 4.35, 0.32], [7.24, 4.46, 2.15], [8.91, 1.33, 7.39], [6.05, 2.82, 5.58]], "Si": [[3.36, 9.38, 2.22], [1.45, 6.94, 6.44], [9.79, 5.86, 0.9], [7.63, 0.94, 8.23], [5.6, 2.93, 7.29], [2.73, 2.81, 0.06], [2.51, 5.78, 4.0], [9.67, 8.15, 7.28], [9.8, 2.54, 6.77], [4.0, 7.96, 7.61], [9.68, 5.3, 5.89], [7.37, 0.93, 0.26], [5.11, 5.59, 6.0], [1.65, 0.95, 1.97], [7.37, 3.69, 9.59], [1.72, 7.21, 1.63], [1.24, 4.14, 7.45], [8.76, 9.33, 4.85], [1.53, 5.55, 9.99], [5.19, 1.79, 4.56], [1.01, 8.6, 4.02], [5.1, 0.09, 6.82], [9.85, 1.39, 3.96], [5.56, 5.75, 8.86], [2.85, 3.61, 4.99], [2.72, 1.77, 7.53], [7.85, 6.76, 5.15], [0.48, 0.03, 6.08], [4.75, 1.46, 1.56], [4.43, 7.27, 2.13], [6.76, 5.55, 0.99], [7.51, 1.08, 3.06], [8.43, 3.4, 1.74], [8.27, 6.48, 9.28], [9.4, 9.39, 9.87], [3.4, 7.91, 10.07], [1.43, 9.5, 8.39]]}}, "density": {"method": "The volume that VASP's r²SCAN+rVV10 gave after the learned potential's quench.", "known_error": "It was 4% from the measured density (root mean square) in 45 oxide glasses and dense films.", "g_per_cm3": 2.84}, "thermal_conductivity": {"method": "Calculated by the harmonic theory of Allen and Feldman, in r²SCAN+rVV10 without spin, by our plane-wave PAW DFT code. That relaxed the cell's atoms again at its volume, to 0.003 eV/Å, and found its force constants by perturbation theory, at 500 eV and Γ. They were interpolated to 4×4×4 wavevectors, with the long-ranged forces of the Born charges. A mode's diffusivity sums its couplings to the others by the heat flux, and we gave that sum's delta function a Gaussian's standard deviation of 1.6 meV, which is four spacings of the lower half of the modes. The modes have Bose–Einstein statistics, and the structure is frozen at every temperature. Anharmonicity, the long free paths of sound waves, any electrons' heat and a film's interfaces are left out.", "known_error": "It usually reads low, and it failed its check on films. For about 55 bulk oxide glasses at room temperature, it gave a median 0.8 of the measured value, and 0.65 to 1.1 for eight in ten. About a quarter of those were measured as diffusivities, which we multiplied by our own heat capacities. For 19 oxide and nitride films the median was 0.8 too, but that range was 0.5 to 1.6, and it predicted the changes between one laboratory's films no better than assuming none. In–Zn and In–Ga–Zn oxides read 0.45 to 0.75, and no oxide of Hf or Zr could be checked. Other temperatures are nearly unchecked, and the cold values can be much lower still, as Si₃N₄'s was at 100 K.", "cautions": ["Some of these results are doubtful; see the notes after them."], "at_300_k_w_per_m_k": 1.14, "along_x_y_and_z_at_300_k_w_per_m_k": [1.14, 1.19, 1.08], "by_temperature_w_per_m_k": {"100 K": 0.447, "150 K": 0.698, "200 K": 0.889, "250 K": 1.03, "300 K": 1.14, "400 K": 1.29, "500 K": 1.38, "600 K": 1.44}, "notes_on_the_results": {"cautions": ["In this cell, halving or doubling the Gaussian changes the value at 100 K by 12%."]}}, "dielectric_response": {"method": "Perturbation theory in r²SCAN+rVV10 by our DFT code, on a shifted 2×2×2 mesh, with the ions' part from the harmonic modes at Γ. One soft mode can dominate that part in a cell.", "known_error": "These weren't themselves checked against measurements. In 356 oxide cells both constants were a median 2% above those of a method in VASP, whose static constant erred by about 25% against measured oxides. That one was 1.6 to 1.8 times too high for five of nine films with much La or Zr, and only 0.4 to 0.6 of the four highest measured constants, those of Nb₂O₅, SrTa₂O₆, LaLuO₃ and a bismuth borate.", "electronic_dielectric_constant": 3.34, "static_dielectric_constant": 7.03, "mean_born_charges_e": {"Mg": 2.1, "N": -2.25, "O": -1.91, "Si": 3.2}}, "run_times": ["r²SCAN+rVV10 relaxation, perturbation theory with a field and Allen–Feldman sums in our DFT code (103 atoms): 475 s on 16 vCPUs (AMD EPYC)."]}